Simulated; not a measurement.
{"formula": "YCoAl4", "space_group": "Cmcm", "property": "relaxed structure and formation energy", "method": {"name": "r²SCAN", "program": "dft", "known_error": "On alloys and other crystals with few anions or none in our tests, it missed measured formation enthalpies by 0.05 eV per atom and volumes by 1.5% on average. Its competing phases and elements may have used any of our builds. Put on one zero, their energies agreed within 0.13 meV per atom in nine of ten, but about one magnetic run in fifty ended in another state."}, "notes": ["A learned potential took the relaxation's first steps, and DFT finished it. No distortion of lower symmetry was looked for, except any that an order of spins or orbitals brings, so the crystal may be unstable against one.", "The hull is built from a list of measured and predicted phases of these elements, in the same method. Most of those were relaxed by a learned potential and then loosely by DFT, which in a few left the potential's cell as it was.", "In our tests the cohesive energies of 22 transition metals missed by 0.4 eV per atom on average, and a compound carries its elements' errors in proportion.", "The states at the Fermi level are averaged over about 0.1 eV.", "A label such as Al1 counts that element's sites, in the structure's order.", "The formation energy is relative to hcp Y (ferromagnetic in r²SCAN, unlike the real metal; the moments lower that metal by about 40 meV per Y atom), ferromagnetic fcc Co (lower in r²SCAN than its usual form) and fcc Al.", "r²SCAN puts the magnetic metals Cr, Fe and Co too low in energy beside many of their compounds, so one that has been made can seem unstable, most of all where that element is among its competing phases. In our tests, the formation energies of CoSb, Co₂P, Zr₂Co, HfCo₂, FeGe, FeSi and Cr₃Si lay about 0.1 to 0.2 eV per atom above measured ones, but those of Pt's alloys with Cr or Fe (CrPt₃, FePt, FePt₃ and Fe₃Pt) lay about as far below."], "structure": {"cell": {"a": 4.033, "b": 15.529, "c": 6.515}, "sites": [["Y", "4c", 0, 0.3806, 0.25], ["Co", "4c", 0, 0.7256, 0.25], ["Al", "4a", 0, 0, 0], ["Al", "4c", 0, 0.5789, 0.25], ["Al", "8f", 0, 0.1913, 0.0535]], "relaxed_in": "r²SCAN", "before_relaxation": {"source": "a calculated one from the Alexandria database", "space_group": "Cmcm", "cell": {"a": 4.066, "b": 15.527, "c": 6.564}, "sites": [["Y", "4c", 0, 0.3805, 0.25], ["Co", "4c", 0, 0.7256, 0.25], ["Al", "4a", 0, 0, 0], ["Al", "4c", 0, 0.5774, 0.25], ["Al", "8f", 0, 0.1902, 0.053]]}}, "values": {"formation_energy_eV_per_atom": -0.49, "energy_above_hull_meV_per_atom": 29, "cohesive_energy_eV_per_atom": 4.36, "band_gap_eV": 0.0, "states_at_fermi_level_per_eV_per_atom": 0.33, "unenhanced_sommerfeld_coefficient_mJ_per_K2_per_mol_of_atoms": 0.77, "density_g_per_cm3": 4.16, "volume_Å3_per_atom": 17.0, "magnetic_order": "none", "dimensions_of_bonding": 3, "is_polar": false, "nearest_neighbours_Å": {"Co–Al": 2.28, "Al–Al": 2.56, "Y–Al": 3.04}, "neighbours": {"Y": "13 Al at 3.04 to 3.32 Å and 2 Co at 3.14 Å", "Co": "7 Al (1 at 2.28, 2 at 2.36 and 4 at 2.45 Å) and 2 Y at 3.14 Å", "Al1": "8 Al (4 at 2.87, 2 at 2.99 and 2 at 3.26 Å) and 4 Y at 3.19 Å [cuboctahedron]", "Al2": "1 Co at 2.28 Å, 8 Al (4 at 2.87 and 4 at 2.96 Å) and 3 Y (1 at 3.08 and 2 at 3.32 Å) [distorted cuboctahedron]", "Al3": "3 Co (1 at 2.36 and 2 at 2.45 Å), 6 Al at 2.56 to 2.99 Å and 3 Y (2 at 3.04 and 1 at 3.21 Å)"}, "shortest_distances_of_other_pairs_Å": {"Co–Co": 3.91}, "lowest_mixture_of_other_formulas": [{"formula": "Y2Co3Al9", "space_group": "Cmcm", "share_of_atoms": 0.778, "formation_energy_eV_per_atom": -0.534, "structure_is_from": "the Materials Project"}, {"formula": "YAl3", "space_group": "P6_3/mmc", "share_of_atoms": 0.222, "formation_energy_eV_per_atom": -0.468, "structure_is_from": "the Materials Project"}], "energy_above_that_mixture_meV_per_atom": 29}, "notes_on_the_results": {"notes": ["Another structure of this formula, one built by analogy with a form of CeCoAl₄, in space group Pmma, lies 24 meV per atom below the crystal. That structure has a formation energy of −0.514 eV per atom and 16.8 Å³ per atom, and is listed with 12 atoms in its primitive cell. On its own mesh of k-points, that structure's gap is zero in r²SCAN.", "The relaxed crystal is itself among the listed phases, one built by analogy with a form of YNiAl₄.", "No lower state came from starting with parallel or opposed spins."]}, "run_times": {"relaxation_and_ground_state": ["The learned potential PET-OMat, first guess at the structure, which DFT may not use (12 atoms): 10 s on 4 vCPUs (AMD EPYC).", "r²SCAN single point, 8 runs (12 atoms): from 9 s (162 k-points, light settings) to 32 s (162 k-points, spin-polarised, light settings) on 4 vCPUs, summing to 2.3 min.", "r²SCAN single point, 5 runs: from 12 s (12 atoms, 480 k-points) to 27 s (24 atoms, 100 k-points, spin-polarised, light settings) on 16 vCPUs, summing to 98 s.", "r²SCAN relaxation, 2 runs (12 atoms): 7 s (200 k-points, 5 steps) and 15 s (480 k-points, 3 steps) on 16 vCPUs.", "r²SCAN single point with band energies (12 atoms, 240 k-points, bands at 217 k-points): 12 s on 16 vCPUs (Intel Xeon).", "Together these used 45 vCPU-minutes."]}}